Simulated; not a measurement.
{"formula": "Sr6Bi2PI3", "space_group": "C2/m", "property": "orbital make-up of the electronic states", "method": {"name": "r²SCAN+rVV10, with Löwdin's projections of the states", "program": "our DFT code", "known_error": "In our tests on 61 crystals, our DFT code and VASP agreed within 0.05 eV on a centre and 1 point on a share nine times in ten, but another choice of orbitals often changes a share by 10 to 60% of itself, and typically moves a centre by 0.1 eV, or by 0.3 for an early metal's d and 0.7 for a metal's p."}, "notes": ["Our DFT code projects the states on free atoms' orbitals, made orthogonal by Löwdin's method, and our own script averages over energy, so counts and shares are approximate.", "A shell's centre is the mean energy of the middle 80% of its filled states, over all its element's atoms, and its marks are the means around their 10% and 90% points. Its count includes its share of the bonds, so a formally empty shell has one too.", "Energies are from the valence-band top, and states are counted down to −17 eV. A shell may have gaps between its marks, so its centre is a mean and needn't be a level. Weight in a distant band can pull a mark far out, and the centre too.", "The shares of the highest filled and the lowest empty state are means over any states that are degenerate with them. Those within 0.3 eV can differ, since a flatter band nearby can outweigh that state.", "The rest of the states lies in shells that aren't named, such as most elements' outer s, or in no orbital, as between the atoms. Most metals' empty p shells aren't projected on, so their neighbours' counts and shares take in part of that weight.", "The empty d shell of Sr is projected on for the shares, and not for the counts.", "The d shell of Sr is wide enough to take in part of the neighbours' states, so its weight in the filled states can be too high.", "These states are calculated without spin–orbit coupling, which would split Bi 6p and I 5p.", "The remaining notes are on the crystal's structure and ground state.", "Without spin–orbit coupling, the gap in r²SCAN+rVV10 of a compound of Pb, Bi or Po can be far wider than the real one, as it is in PbTe and Bi₂Te₃.", "With spin–orbit coupling a gap in r²SCAN+rVV10 is usually too narrow, so it needn't be nearer the real one than the gap without."], "values": {"filled_shells": {"Bi 6s": {"electrons_per_atom": 1.8, "centre_eV": -9.28, "lower_mark_eV": -9.4, "upper_mark_eV": -9.1}, "Bi 6p": {"electrons_per_atom": 5.0, "centre_eV": -0.61, "lower_mark_eV": -1.4, "upper_mark_eV": -0.1}, "P 3p": {"electrons_per_atom": 5.0, "centre_eV": -1.14, "lower_mark_eV": -1.5, "upper_mark_eV": -0.5}, "I 5p": {"electrons_per_atom": 5.7, "centre_eV": -4.05, "lower_mark_eV": -4.6, "upper_mark_eV": -3.6}}, "shares_within_0.3_eV_of_the_valence_band_top_percent": {"Bi 6p": 63, "Sr 4d": 29, "P 3p": 5, "I 5p": 1, "the rest": 3}, "shares_within_0.3_eV_of_the_conduction_band_bottom_percent": {"Sr 4d": 92, "Bi 6p": 1, "I 5p": 1, "the rest": 6}, "shares_of_the_highest_filled_state_percent": {"Bi 6p": 70, "Sr 4d": 28, "I 5p": 1, "the rest": 2}, "shares_of_the_lowest_empty_state_percent": {"Sr 4d": 94, "the rest": 5}}, "structure": {"cell": {"a": 8.249, "b": 14.29, "c": 8.267, "beta": 109.4}, "sites": [["Sr", "4i", 0.2438, 0, 0.7928], ["Sr", "8j", 0.2256, 0.1563, 0.2081], ["Bi", "4g", 0, 0.3331, 0], ["P", "2a", 0, 0, 0], ["I", "2d", 0, 0.5, 0.5], ["I", "4h", 0, 0.166, 0.5]], "relaxed_in": "r²SCAN+rVV10", "starting_structure": "a calculated one from the Alexandria database"}, "ground_state": {"method": "r²SCAN+rVV10", "program": "our DFT code", "energy_above_hull_meV_per_atom": 18, "magnetic_order": "none"}, "run_times": {"this_property": ["Our DFT code, r²SCAN+rVV10 single point with density of states, 2 runs (12 atoms, 4×4×4 k-mesh, 448-point k-mesh for the density of states): 43 to 55 s each on 16 vCPUs (Intel Xeon).", "Of these, the runs added for the analysis of the shells (methods run: r²SCAN+rVV10) used 11 vCPU-minutes.", "Of these, the runs added for the analysis of the band edges (methods run: r²SCAN+rVV10) used 15 vCPU-minutes.", "A calculation may also rest on runs that weren't added for it."]}}